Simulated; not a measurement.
{"property": "binding of a point defect to a dislocation", "host": "GaSb", "host_structure": "zinc-blende", "dislocation": "30° Shockley partial", "burgers_vector": "1/6⟨112⟩, 2.50 Å long", "line": "⟨110⟩", "glide_plane": "{111}", "core": "Ga core", "form": "glide set, with its core atoms paired along the line", "defect": "Be in place of Ga", "series": ["Substitutes for Ga, and its vacancy, at the 30° Shockley partial (Ga core) in GaSb, by defect", "Be in place of Ga at the dislocations of GaSb, by dislocation"], "definition": "The defect's energy in the perfect crystal less that at its best place found at the core, each over the same cell without it, so that a positive value means attraction. The defect is defined by the atoms added and removed, and may take any shape. The main value has the Fermi level at the middle of each method's own gap, and on each side the charge that HSE06 makes stable there, among those found. The cores' own bands keep their filling.", "cell": "A periodic cell of 576 atoms, 17.3 Å long along the line, has two straight dislocations of opposite sign, joined by a ribbon of intrinsic stacking fault. Each lies 21 Å from the nearest other, and the cell was strained to cancel its mean stress, except along the line. The two cores are chemically unlike, and can carry opposite charges, which shifts each one's electrostatic potential. One dislocation takes the defect.", "method": "Plane-wave PAW DFT in our DFT code, at 0 K, with no vibrations or spin–orbit coupling. Every run has a cutoff of 330 eV (the middle of its fade, and below the program's default for many elements), with our DFT code's larger frozen core for Sb, and Gaussian smearing of 0.01 eV. r²SCAN relaxed the structures, at its own lattice. The values in HSE06 and a dielectric-dependent r²SCAN hybrid (6.4% exact exchange, which is 1/ε∞ in r²SCAN) are single points on those. Each supercell's energy follows our DFT code's search for lower electronic states, magnetic ones included. The reference is a perfect supercell of 576 atoms with the same length along the line. Forces are under 0.02 eV/Å, at the k-point (¼, ¼, ¼). Charged cells have Kumagai and Oba's correction, with r²SCAN's static permittivity (a mean of 16.8), and the two cells are aligned by the potential at the atoms farthest from the cores. A charge counts only where our own test finds its carriers bound to the defect, and not spread through the cell or along a core. A carrier that only a hybrid's own relaxation would trap is missed.", "search": "At the core the learned potential PET-MAD made 62 relaxations, from unlike sites and from random leaps. At each charge of the main search another learned potential relaxed 42 starts. DFT relaxed 21 structures: the lowest of those and some sites picked for their strain or bonding, and at other charges its own lowest and some with a bond opened, and some for their likeness to the crystal's best. The perfect crystal was searched likewise, with 3 in DFT.", "known_errors": "This kind of calculation missed its small check against measurements. In Si, r²SCAN binds neutral O 44% and neutral B 90% more strongly than measured, and neutral Au 53% more weakly, though measurements average over sites. A weaker check of sites, mostly against images of nitride alloys, passed with 9 of 10: in eight cases in GaN, AlN and diamond (four from one experiment) r²SCAN puts the solute on the observed side of the core, as its size alone would, and in GaN it picks the dislocation that gathers more Al, but not the one that gathers more Mg. Binding energies in other hosts, and the charge levels, are unchecked. In 15 repeats, a cell with 1.8 times the atoms changed r²SCAN's binding by 0.025 eV (3%) on average, and by up to 0.08 eV (20%) for a charged dopant in GaAs. In 5, a longer line changed it by 0.016 eV (1%) on average. In 29 random cases, two searches from different seeds, one twice as wide and neither with exchanges of atoms, gave main values within 0.05 eV in 25. For a vacancy and an interstitial in SiC they differed by 0.6 and 0.7 eV (19 and 66%). In 6 cases the energy at some charge differed by over 0.1 eV, so the other charges and the levels are less sure. On 67 bindings in 14 semiconductors, r²SCAN in VASP differed by 0.024 eV (2%) on average, and at most by 0.18 eV (43%), for Cu in InP. That leaves out five in which VASP ended in another spin state, and those in which it gave no value. In 58 tests of r²SCAN, PBEsol and RPBE on small cells, these settings gave forces within 0.5% of those at 600 eV with the default cores.", "doubts": ["A charged defect's binding here includes the electrostatic potential of a charged line, which depends on the distance to the other core, and in a real crystal on its screening.", "Some of these results are doubtful; see the notes after them."], "charge": {"at_the_core": -1, "in_the_perfect_crystal": -1}, "binding_energy_eV": {"r²SCAN": -0.08, "HSE06": -0.08, "dielectric-dependent r²SCAN hybrid": -0.08}, "agreement": "All find repulsion. They span 0.00 eV, or 0% of their mean size.", "by_charge": {"+3": {"r²SCAN at the core": "3 Sb at 2.39–2.40 Å, 0.0 μB, but not stable while the clean core is neutral, so the core itself may hold these carriers", "r²SCAN in the perfect crystal": "not calculated"}, "+2": {"r²SCAN at the core": "leaves holes in a band", "r²SCAN in the perfect crystal": "not calculated"}, "+1": {"r²SCAN at the core": "3 Sb at 2.39–2.40 Å, 0.0 μB", "r²SCAN in the perfect crystal": "leaves holes in a band"}, "0": {"r²SCAN at the core": "leaves holes in a band", "r²SCAN in the perfect crystal": "leaves holes in a band"}, "−1": {"r²SCAN at the core": "4 Sb at 2.45–2.51 Å, 0.0 μB", "r²SCAN in the perfect crystal": "4 Sb at 2.48 Å, 0.0 μB", "binding_eV": {"r²SCAN": -0.08, "HSE06": -0.08}}}, "charge_levels": {"about": "Transitions between the charges that count, in eV above the perfect crystal's valence edge, so with no shallow, hydrogen-like ones. HSE06 has only the charges that r²SCAN makes stable in or near its gap, at the core or in the crystal. The core's are given only within the window in which the clean core stays neutral, as judged by the clean array's bands and by opening a bond to trap two carriers.", "r²SCAN": {"crystal's_gap": 0.42, "in_the_perfect_crystal": "none found", "window": [0.09, 0.36], "at_the_core": "none found", "binding_eV_with_the_Fermi_level_at_the_window's_ends": [-0.08, -0.08]}, "HSE06": {"crystal's_gap": 0.78, "in_the_perfect_crystal": "none found", "window": [0.1, 0.69], "at_the_core": {"+1/−1": 0.28}, "binding_eV_with_the_Fermi_level_at_the_window's_ends": [0.29, -0.08]}}, "by_place": {"about": "r²SCAN's binding at each unlike place that it relaxed, with the charge −1 there and in the perfect crystal. It leaves out 1 where the defect didn't hold that charge or the other dislocation changed, which may be lower.", "columns": ["x from the core's middle (Å)", "y", "the clean site's volume (% over the crystal's)", "nearest atoms", "binding (eV)"], "rows": [[-11.2, 11.0, 0.1, "4 Sb at 2.48–2.49 Å", 0.01, "between the dislocations"], [-1.1, 3.9, -0.8, "4 Sb at 2.45–2.51 Å", -0.08], [2.6, 4.0, -2.9, "4 Sb at 2.44–2.51 Å", -0.09], [-1.9, -3.1, 2.3, "4 Sb at 2.45–2.63 Å", -0.15], [-1.2, 4.1, -4.9, "4 Sb at 2.41–2.48 Å", -0.15], [2.0, -3.1, 5.0, "4 Sb at 2.50–2.57 Å", -0.18], [0.0, 0.6, -4.7, "1 Ga + 3 Sb at 2.37–2.50 Å", -0.42], [0.1, 0.6, -5.2, "1 Ga + 3 Sb at 2.37–2.51 Å", -0.44]]}, "structures_in_r²SCAN": {"about": "Of the main states. Atoms are given in Å from the guest, with z along the line, and at the core y normal to {111}. The crystal's nearest neighbours are 2.66 Å apart. A Löwdin charge depends on its basis, and suits only a comparison of the two places.", "clean_core": {"period_ang": 8.67, "in_8.67_ang_of_line": {"rings_of_3_4_5_or_7_atoms": {"5": 3}, "atoms_without_their_four_usual_neighbours": {"Ga bonded to 1 Ga and 3 Sb": 2}}, "shortest_and_longest_bonds_ang": {"Ga–Sb": [2.61, 2.76], "Ga–Ga": [2.51, 2.51]}, "least_and_greatest_bond_angle_deg": [87, 130]}, "at_the_core": {"ang_from_the_core's_middle": 4.1, "side": "the extra half-plane's (compressed)", "clean_site's_Voronoi_volume_percent_over_the_crystal's": -0.8, "clean_site's_neighbours": {"Sb": 4}, "electron's_potential_energy_at_the_clean_site_over_the_far_atoms'_eV": 0.13, "nearest_atoms": "4 Sb at 2.45–2.51 Å", "ang_off_its_site": 0.01, "host_atoms_that_moved_over_0.3_bonds": 0, "Lowdin_charge_e": 1.3, "moment_added_to_the_cell_muB": 0.0, "charge_correction_eV": 0.04, "atoms": ["Be 0.00 0.00 0.00", "Sb -2.30 -0.82 0.18", "Sb 1.10 -0.75 2.05", "Sb -0.01 2.48 0.00", "Sb 1.16 -0.77 -2.09", "Ga 3.61 0.03 1.99", "Ga -2.23 -3.47 0.25", "Ga -3.66 -0.04 -1.95", "Ga 0.01 0.15 -4.26", "Ga 2.41 3.52 -0.12", "Ga -1.25 3.53 -2.07", "Ga -1.25 3.52 2.12", "Ga 0.01 0.15 4.30", "Ga -3.65 -0.05 2.32", "Ga 3.63 0.03 -2.38", "Ga 1.16 -3.22 3.00", "Ga 1.25 -3.23 -3.10"]}, "in_the_perfect_crystal": {"nearest_atoms": "4 Sb at 2.48 Å", "ang_off_its_site": 0.0, "host_atoms_that_moved_over_0.3_bonds": 0, "Lowdin_charge_e": 1.29, "moment_added_to_the_cell_muB": 0.0, "charge_correction_eV": 0.04, "atoms": ["Be 0.00 0.00 0.00", "Sb -2.34 -0.83 0.00", "Sb 0.00 2.48 0.00", "Sb 1.17 -0.82 2.03", "Sb 1.17 -0.82 -2.03", "Ga -1.22 3.51 2.12", "Ga 1.25 -3.47 2.16", "Ga 1.25 -3.47 -2.16", "Ga -3.71 -0.02 2.12", "Ga -2.49 -3.47 0.00", "Ga -3.71 -0.02 -2.12", "Ga 3.69 -0.02 2.16", "Ga 2.44 3.51 0.00", "Ga -1.22 3.51 -2.12", "Ga 3.69 -0.02 -2.16", "Ga 0.03 -0.02 4.28", "Ga 0.03 -0.02 -4.28"]}}, "notes_on_the_results": {"doubts": ["The defect is hardly bound or is repelled, so the value is only that of the best place tried, 4 Å from the core's middle, and would tend to zero farther out.", "Our DFT code warned of gap_may_close in HSE06 and the dielectric-dependent r²SCAN hybrid."]}, "run_times": ["r²SCAN relaxation of the host alone in the dipole's cell, with a search for lower electronic states, in our DFT code (576 atoms): 65 s on one H100.", "a search of a defect's sites and shapes, with the learned potential PET-MAD, 2 runs (576 atoms): 146 to 257 s each on 16 vCPUs (AMD EPYC, Intel Xeon).", "r²SCAN relaxation of the defect in the dipole's cell, with a search for lower electronic states, in our DFT code, 21 runs (576 atoms): 62 to 199 s each on one H100.", "relaxations with a learned potential, and not DFT, 8 runs (576 atoms): 3 to 9 s each on one shared H100.", "r²SCAN relaxation of the host after the guest has left, in the dipole's cell, with a search for lower electronic states, in our DFT code, 2 runs (576 atoms): 78 to 98 s each on one H100.", "HSE06 single point of the defect in the dipole's cell, with a search for lower electronic states, in our DFT code, 2 runs (576 atoms): 144 to 150 s each on one H100.", "HSE06 single point of the host alone in the dipole's cell, with a search for lower electronic states, in our DFT code (576 atoms): 136 s on one H100.", "r²SCAN relaxation of carriers that the clean core traps, in the dipole's cell, with a search for lower electronic states, in our DFT code, 2 runs (576 atoms): 66 to 72 s each on one H100.", "HSE06 single point of carriers that the clean core traps, in the dipole's cell, with a search for lower electronic states, in our DFT code (576 atoms): 133 s on one H100.", "dielectric-dependent r²SCAN hybrid single point of the defect in the dipole's cell, with a search for lower electronic states, in our DFT code (576 atoms): 183 s on one H100.", "dielectric-dependent r²SCAN hybrid single point of the host alone in the dipole's cell, with a search for lower electronic states, in our DFT code (576 atoms): 178 s on one H100.", "r²SCAN relaxation of the host alone in the perfect supercell, with a search for lower electronic states, in our DFT code (576 atoms): 57 s on one H100.", "r²SCAN relaxation of the defect in the perfect supercell, with a search for lower electronic states, in our DFT code, 3 runs (576 atoms): 59 to 71 s each on one H100.", "HSE06 single point of the defect in the perfect supercell, with a search for lower electronic states, in our DFT code (576 atoms): 150 s on one H100.", "HSE06 single point of the host alone in the perfect supercell, with a search for lower electronic states, in our DFT code (576 atoms): 136 s on one H100.", "dielectric-dependent r²SCAN hybrid single point of the defect in the perfect supercell, with a search for lower electronic states, in our DFT code (576 atoms): 179 s on one H100.", "dielectric-dependent r²SCAN hybrid single point of the host alone in the perfect supercell, with a search for lower electronic states, in our DFT code (576 atoms): 161 s on one H100."]}